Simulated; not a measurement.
{"formula": "CaGaGe", "space_group": "P6_3/mmc", "property": "barrier to an atom's migration", "of": {"atom": "Ca", "mechanism": "vacancy", "path": "the easiest that leads in all three directions"}, "method": {"name": "r²SCAN in a supercell, on paths from nudged elastic bands in the learned potential PET-MAD", "program": "The DFT code, with UPET 0.3.1 and ASE 3.30 for the paths", "known_error": ""}, "notes": ["The barrier is the least energy, above the lowest form of one isolated vacancy, at which the hops that were found join into one network in three directions. The energy to make the vacancy, its binding to other defects, and zero-point motion are left out.", "The supercell has 108 atoms and repeats every 12.6 Å, with the crystal's lattice held. The vacancy is neutral, since the crystal is a metal.", "The potential's own figures and the size corrections come from structures that the learned potential PET-MAD relaxed and DFT didn't. The potential was trained on r²SCAN.", "Each energy has its own size correction, for the strain between the defect and its periodic copies, which the potential finds in a cell of 324 atoms.", "An element's sites are numbered in the order in which the structure lists them.", "The search follows a limited number of forms and hops, and can miss a lower path.", "Fixed settings of the search for hops, unless a run says otherwise: BFGS relaxes the defect's forms to 0.015 eV/Å or for 150 steps, whichever comes first. Each hop is first relaxed halfway along, in up to 5 of the roomiest ways past the atoms in between. Only hops that may bear on a barrier, and a few more, get a band, by one of those ways. Another way gets one only if its middle lies below that band's top, so a lower way can be missed. A band starts with 5 to 9 images between its ends, and has springs of 1 eV/Å² and the improved tangent. FIRE moves it to 0.3 eV/Å or for 25 steps, and then, with its top image climbing and looser limits for the others, to 0.04 eV/Å or for 80 steps. A band that passes a resting place is split there. A top image that hasn't settled is then moved on its own, by BFGS. A hop is given up if its ends relax to other places, if over 0.12 eV/Å is left on its top image, or if an atom jumps over 2.2 Å between images. In a larger cell BFGS relaxes each form and saddle to 0.01 eV/Å or for 110 steps, with a saddle kept from moving along its unstable mode, or along its band if none is found. It counts as lost there if its fastest atom's distance to one of its 4 nearest neighbours changes by over 0.3 Å. Any band still running 120 minutes into the search is stopped, and so is any relaxation at 180 minutes.", "Fixed settings of the denser bands in PET-MAD: up to 12 hops that still have no saddle, and may decide the easiest path or the barrier that was asked for, get such bands from two starts, and keep the lower. Those have 7 to 35 images between their ends, whatever number the run has set, and springs of 5 eV/Å². FIRE moves them whole for up to 250 steps, and only then do their top images climb, by BFGS. They are given up 220 minutes into the search, and in this potential the search's other two limits on time are 180 minutes longer than usual.", "Fixed settings of DFT's correction of a hop: it takes up to 10 quasi-Newton steps, which start from the potential's force constants and move no atom over 0.2 Å. They end once the next is predicted to change the energy by under 0.02 eV, or 0.06 after the last that is allowed, and that change is added. A saddle whose first forces reach 0.15 eV/Å (rms) is also tested by a step off it, if any step is left."], "caution": "Some of these results are doubtful; see the notes after them.", "structure": {"cell": {"a": 4.186, "c": 17.503}, "sites": [["Ca", "2a", 0, 0, 0], ["Ca", "2b", 0, 0, 0.25], ["Ga", "4f", "1/3", "2/3", 0.152], ["Ge", "4f", "1/3", "2/3", 0.6113]], "relaxed_in": "r²SCAN", "starting_structure": "a measured one from the Crystallography Open Database"}, "values": {"barrier_in_all_three_directions_eV": 3.85, "hops_calculated_in_DFT": [{"between": "Ca2 and Ca1", "length_Å": 4.38, "direction": "along c", "saddle_above_the_lowest_form_eV": 3.85}], "neighbours_of_the_moving_atom": {"at_the_limiting_saddle": "3 Ga at 2.67 Å and 3 Ge at 2.67 Å", "nearest_other_atom_there": "Ga at 4.01 Å", "nearest_Ga_there_had_they_not_moved": "2.43 Å", "nearest_Ga_when_it_is_on_its_lattice_site": "6 at 3.59 Å"}, "size_correction_in_the_barrier_eV": -0.17, "by_the_learned_potential_alone": {"barrier_in_all_three_directions_eV": 3.81, "energies_along_the_limiting_hop_without_size_correction_eV": [0.0, 0.32, 1.43, 3.15, 3.98, 3.1, 1.81, 1.22, 1.11], "limiting_hop_bows_by_Å": 0.0}}, "ground_state": {"method": "r²SCAN", "program": "dft", "energy_above_hull_meV_per_atom": 0, "magnetic_order": "none"}, "notes_on_the_results": {"notes": ["As the potential relaxes it, without DFT, the vacancy is lowest at Ca2. It is 1.08 eV higher at Ca1.", "The path also needs 1 other kind of hop, with a lower saddle, which this calculation left to the potential. Only hops between Ca's own sites were tried, though in an alloy a path through another element's may be lower.", "On the potential's vacancy and saddle, r²SCAN found forces of 0.06 eV/Å (rms). Relaxing them in r²SCAN moved atoms by up to 0.11 Å. That took 1 step for the vacancy and 1 step for the saddle.", "Of 4 candidate hops, the potential has a finished band for each. With no correction for the cell's size, it has the limiting hop's top at 3.98 eV. The lowest hops that this calculation left to the potential are one from Ca2 to Ca2, of 4.19 Å along a, with its top at 1.88 eV; one from Ca1 to Ca1, of 4.19 Å along a, at 2.73 eV; one from Ca2 to Ca1, of 6.06 Å, at 5.98 eV by a path that bows 2.8 Å.", "The easiest path, which crosses the crystal in the ab plane, takes 1.79 eV, by a calculation that rests partly on structures which only the potential relaxed.", "The potential's own barrier is rough, as any over 3 eV is, since a potential learns few cells that are so squeezed.", "In the supercell the potential has 1.88 eV for the saddle that limits its own easiest path, and on the same structures, with no atom moved, a second potential, PET-OMat, has 1.73 eV.", "The remaining notes are on the crystal's structure and ground state.", "Learned potentials relaxed some other structures of this formula and put them higher, and DFT didn't calculate them, so one may still be lower."]}, "run_times": {"this_property": ["The learned potential PET-MAD, relaxations and nudged elastic bands for a vacancy's hops, then single points of the smaller cell in PET-OMat (107 atoms, at least 4 paths, minima and saddles relaxed again with 323 atoms): 47 min on 16 vCPUs (Intel Xeon).", "The learned potential PET-MAD, finite-difference Hessian to precondition DFT's steps, 2 runs (107 atoms): 94 s to 2.0 min each on 4 vCPUs (Intel Xeon).", "r²SCAN single point, 4 runs (107 atoms, 48 k-points): 2.6 to 2.9 min each on 16 vCPUs, summing to 11 min.", "Together these used 16 vCPU-hours."]}}